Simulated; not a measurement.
{"formula": "Y2ScSb2", "space_group": "P4/mbm", "property": "magnetic moments under pressure", "method": {"name": "r²SCAN+rVV10, from cells of slightly less and more volume with the shape and atoms relaxed, at 0 K", "program": "dft", "known_error": "In our tests of r²SCAN on three strongly magnetic metals, the net moment's fall with pressure was within 12% of the measured one in two of them, but three times too small in YFe₂, and in 29 crystals whose d ln m/d ln V was 1 or more, another meta-GGA found no magnetic order in half, and typically differed by a factor of two in the rest."}, "notes": ["The values leave out spin–orbit coupling."], "caution": "The crystal's structure or ground state is in some doubt; see the notes after the results.", "values": {"log_moment_slope_with_log_volume": 0.71, "hydrostatic_bulk_modulus_GPa": 71.3}, "structure": {"cell": {"a": 7.928, "c": 4.212}, "sites": [["Y", "4g", 0.1547, 0.6547, 0], ["Sc", "2b", 0, 0, 0.5], ["Sb", "4h", 0.3487, 0.8487, 0.5]], "relaxed_in": "r²SCAN+rVV10", "starting_structure": "a calculated one from the Alexandria database"}, "ground_state": {"method": "r²SCAN+rVV10", "program": "dft", "energy_above_hull_meV_per_atom": 80, "magnetic_order": "ferromagnetic"}, "notes_on_the_results": {"notes": ["With 2% less and more volume (steps of 0.02 in ln V), and the shape and atoms relaxed, in the same magnetic order, the pressure changes by +1.48 and −1.37 GPa, which is a bulk modulus of 71.3 GPa. Each 1% of volume changes a by 0.35% and c by 0.30%.", "The integral of the spin density's size, which is 0.22 μB per atom, changes by −1.51% when squeezed and by +1.32% when stretched, so d ln m/d ln V is 0.71. The net moment changes by −0.012 and +0.010 μB per formula unit.", "The remaining notes are on the crystal's structure and ground state.", "DFT often gives a metal weak moments that the real one lacks, so this one's may not be real."]}, "run_times": {"this_property": ["r²SCAN+rVV10 relaxation in a fixed cell, 5 runs (10 atoms, 350 k-points, spin-polarised): from 16 s (2 steps) to 37 s (3 steps) on 16 vCPUs, summing to 2.3 min."]}}